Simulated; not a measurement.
{"material": "amorphous SiO₂/largely crystalline HfO₂ with an oxide layer of Sc", "family": "dipole layers between amorphous silica and largely crystalline hafnia", "design": {"dopant": "Sc", "codopant": null, "share": 50}, "added_cations_1e14_per_cm2": {"Sc": 7.26}, "method": "Learned potentials made this structure. NEP89 quenched the two films, and PET-MAD relaxed them, and then, with every mass set to 25 u, melted the middle of the stack at 5000 K, held it at 3200 K for 4.5 ps, cooled it to 1400 K in 9 ps and then to 100 K, and relaxed it. r²SCAN at 500 eV (PAW, Γ point, dipole correction) then relaxed it for up to 12 steps, towards 0.12 eV/Å. Atoms tagged 0 stayed where the potentials put them, and those tagged 2 moved as one body. The undoped stacks' and crystalline oxides' values were calculated beforehand in the DFT code, with the same PAW files. A threshold shift is the vacuum step of a blank, which is the same stack with a layer of HfO₂, less this stack's.", "check_against_measurements": "This method missed its check: for six elements, differences between mean shifts were 0.32 V off, where 0.25 was allowed and predicting no change gives 0.44. That supports a large change's direction, and not its size. The other quantities are unchecked. Measured with Sc alone, in other stacks: −0.05 V for a whole film of its oxide, with fixed charge taken out (Adachi et al., ECS Transactions 11(4), 157, 2007).", "limits": "There is no silicon channel, gate metal or fixed charge, and the layer was put at the interface by hand. The potentials have no explicit long-range electrostatics. PET-MAD's energies favour large dipoles more than r²SCAN's do, so it probably exaggerates differences between layers. The slab's free faces can set its gap. The melt's height is fixed by an assumed volume for each oxide, which the added thickness mostly repeats.", "note": "This is one small glass. Its step scatters from glass to glass by 0.6 to 1.2 V, depending on the layer, so only the mean of many is a prediction. A state's shares are as the DFT code divides it among the atoms, and another division would give other shares.", "zero_of_the_shifts": "The blank only adds HfO₂ to HfO₂, which should shift nothing, yet its vacuum step lies 0.26 ± 0.05 V from that of the stack with no layer, for an unknown cause. So the zero of these shifts is unsure by about that much, and those from the blank were mostly more negative than the measured ones. This layer's mean shift is negative from the blank and positive from the stack with no layer, so the calculation doesn't show which way it moves a threshold.", "threshold_shift_of_all_cells_V": {"mean": -0.062, "standard_error": 0.065, "cells": 127, "mean_from_the_stack_with_no_layer": 0.209}, "r2SCAN": {"vacuum_step_hafnia_less_silica_eV": -1.605, "slab_gap_eV": 4.222, "highest_filled_state_shares": {"O": 0.92, "Si": 0.0, "Hf": 0.02, "Sc": 0.06}, "lowest_empty_state_shares": {"O": 0.37, "Si": 0.0, "Hf": 0.61, "Sc": 0.01}, "threshold_shift_V": 0.016, "largest_force_left_eV_per_angstrom": 0.057, "dopants": {"Sc": {"effective_coordination_number": 4.87, "oxygen_bond_angstrom": 2.064, "share_of_its_oxygens_on_Si": 0.27, "share_of_its_oxygens_on_Hf": 0.8}}, "Si_O_Si_bridges": 43, "oxygens_on_one_Si": 10, "O_O_bonds": 0}, "structure_from_the_learned_potentials": {"cell_angstrom": [10.5, 10.5, 29.0], "elements": "O Si O O Si O O O O O O O Si Si O O Si Si O O Si O O O O O O Si Si O Si Si O Si Si Si O Si O O O Si Si O O O O O Si Si O O Si Si O O O O O O Si O O O O Si O O O O Si O O O O Hf O O Hf O O O O O O O Hf O O O O O O Hf O O O O Hf O O O Hf Hf O O Hf Hf O O O O O O O O Hf O Hf O Hf Hf O Hf O Hf O Hf O Hf Hf O Hf O O Hf O Hf Hf O O Hf O Hf O O O Sc O O Sc O Sc O O O Sc O Sc Sc Sc Sc O O", "tags": "11101010001001110000010010011111101100010101111100010010000101001011001012222211221111222121212211221211112221111112122212222121211121212221121111111111111111111111", "positions_angstrom": [[2.781, 5.162, 10.634], [2.031, 8.01, 12.12], [10.384, 1.606, 10.721], [10.174, 3.996, 5.398], [9.097, 0.634, 13.662], [6.128, 1.006, 5.876], [5.728, 1.205, 10.425], [4.032, 7.667, 8.499], [0.287, 7.834, 7.714], [8.171, 8.088, 8.063], [6.019, 8.291, 12.702], [9.475, 1.37, 5.789], [5.433, 10.312, 6.77], [3.108, 3.918, 9.655], [9.813, 8.191, 10.004], [9.018, 9.964, 11.517], [9.619, 8.668, 8.463], [2.504, 10.096, 7.032], [2.319, 4.42, 5.776], [2.261, 8.677, 6.229], [0.765, 8.012, 6.169], [6.872, 7.28, 10.112], [1.303, 0.606, 6.659], [10.314, 9.224, 5.558], [8.629, 7.471, 12.5], [5.412, 8.695, 6.452], [7.575, 3.194, 5.7], [3.586, 5.645, 11.955], [5.691, 7.8, 11.136], [5.176, 2.221, 12.808], [5.069, 3.476, 13.823], [8.928, 1.014, 11.042], [10.07, 4.176, 10.018], [4.936, 7.294, 7.195], [4.568, 1.89, 11.302], [0.52, 3.11, 10.779], [6.409, 2.52, 8.002], [6.594, 1.3, 9.063], [6.242, 6.45, 7.642], [1.818, 2.961, 9.799], [8.523, 5.543, 8.622], [9.562, 8.426, 11.589], [10.264, 0.127, 6.443], [8.078, 1.245, 9.699], [0.6, 3.593, 12.302], [2.888, 9.123, 12.91], [6.535, 3.847, 14.468], [4.824, 6.471, 11.369], [9.132, 2.937, 6.106], [0.816, 5.0, 6.03], [6.099, 10.469, 8.253], [2.299, 8.093, 10.523], [6.217, 2.586, 6.377], [9.75, 4.507, 8.495], [2.498, 6.579, 12.721], [9.269, 3.171, 7.71], [0.504, 5.069, 7.628], [4.152, 6.164, 6.318], [0.719, 6.55, 5.466], [4.736, 8.984, 10.488], [3.755, 4.588, 6.549], [4.359, 3.233, 10.408], [2.544, 9.824, 8.624], [3.454, 4.271, 8.113], [0.493, 8.402, 12.347], [7.463, 6.754, 8.635], [3.251, 1.028, 11.537], [8.39, 1.587, 12.506], [3.888, 0.28, 6.629], [4.923, 3.544, 6.05], [3.402, 8.728, 9.538], [9.679, 10.195, 7.906], [6.224, 9.126, 15.298], [2.794, 2.472, 21.582], [0.068, 2.464, 21.777], [4.198, 7.714, 22.072], [2.826, 0.715, 23.533], [8.078, 0.716, 23.534], [2.807, 2.061, 15.923], [9.169, 2.439, 17.809], [0.062, 5.96, 21.781], [8.072, 4.215, 23.548], [1.445, 8.777, 18.287], [6.881, 1.031, 19.379], [9.199, 4.198, 19.858], [1.7, 0.62, 19.608], [9.445, 4.211, 22.073], [2.822, 4.212, 23.543], [0.387, 0.709, 23.592], [9.722, 5.921, 17.848], [2.785, 5.958, 21.585], [4.531, 5.987, 17.472], [8.035, 5.958, 21.587], [4.969, 5.839, 19.412], [8.044, 2.474, 21.587], [0.068, 9.459, 21.773], [6.74, 9.38, 17.872], [4.092, 7.649, 19.943], [1.536, 2.463, 23.165], [8.074, 7.712, 23.538], [1.14, 2.903, 18.599], [5.633, 7.718, 23.602], [10.376, 4.049, 17.304], [7.883, 10.122, 16.14], [1.403, 3.564, 16.063], [6.616, 1.162, 16.5], [4.198, 4.215, 22.072], [6.786, 2.466, 23.169], [5.314, 9.463, 21.78], [4.342, 3.37, 15.307], [9.406, 0.645, 19.961], [6.342, 6.544, 15.465], [9.304, 9.954, 17.705], [6.613, 6.879, 18.614], [3.898, 2.056, 17.704], [0.383, 7.712, 23.597], [2.911, 2.37, 19.459], [5.638, 0.715, 23.595], [9.45, 7.71, 22.069], [5.631, 4.215, 23.601], [8.066, 9.739, 19.446], [4.204, 0.717, 22.068], [2.822, 7.711, 23.54], [6.782, 5.964, 23.172], [5.319, 2.467, 21.78], [7.672, 2.919, 19.327], [5.311, 5.966, 21.786], [2.912, 9.388, 19.463], [2.792, 9.462, 21.584], [8.259, 6.016, 19.396], [7.538, 7.793, 14.174], [8.348, 9.741, 14.034], [1.534, 9.459, 23.165], [4.103, 9.44, 17.785], [8.044, 9.462, 21.585], [0.217, 0.97, 18.34], [0.38, 4.21, 23.599], [9.455, 0.711, 22.067], [6.784, 9.463, 23.167], [9.455, 3.93, 15.515], [8.527, 8.076, 15.951], [1.53, 5.959, 23.169], [8.998, 7.865, 19.826], [5.502, 7.862, 16.885], [3.892, 8.042, 15.602], [4.233, 4.623, 13.025], [2.265, 2.333, 14.008], [2.335, 9.235, 16.36], [3.367, 0.189, 14.96], [6.627, 4.591, 19.81], [4.5, 9.159, 14.143], [4.152, 0.66, 19.917], [10.199, 7.926, 17.192], [0.879, 8.153, 15.775], [1.419, 0.702, 16.726], [8.884, 1.27, 15.171], [5.381, 0.603, 18.06], [0.189, 0.844, 13.501], [2.182, 0.581, 13.115], [0.423, 3.061, 14.161], [5.619, 4.792, 16.231], [7.763, 2.83, 15.833], [3.941, 4.135, 19.89], [6.932, 3.814, 17.408]]}, "structure_after_r2SCAN": {"cell_angstrom": [10.5, 10.5, 29.0], "elements": "O Si O O Si O O O O O O O Si Si O O Si Si O O Si O O O O O O Si Si O Si Si O Si Si Si O Si O O O Si Si O O O O O Si Si O O Si Si O O O O O O Si O O O O Si O O O O Si O O O O Hf O O Hf O O O O O O O Hf O O O O O O Hf O O O O Hf O O O Hf Hf O O Hf Hf O O O O O O O O Hf O Hf O Hf Hf O Hf O Hf O Hf O Hf Hf O Hf O O Hf O Hf Hf O O Hf O Hf O O O Sc O O Sc O Sc O O O Sc O Sc Sc Sc Sc O O", "tags": "11101010001001110000010010011111101100010101111100010010000101001011001012222211221111222121212211221211112221111112122212222121211121212221121111111111111111111111", "positions_angstrom": [[2.838, 5.27, 10.581], [2.064, 8.135, 12.133], [10.465, 1.642, 10.607], [10.174, 3.996, 5.398], [9.187, 0.879, 13.51], [6.128, 1.006, 5.876], [5.82, 1.263, 10.464], [4.032, 7.667, 8.499], [0.287, 7.834, 7.714], [8.171, 8.088, 8.063], [6.125, 8.52, 12.6], [9.475, 1.37, 5.789], [5.433, 10.312, 6.77], [3.163, 3.987, 9.66], [9.856, 8.194, 9.994], [9.054, 10.047, 11.402], [9.619, 8.668, 8.463], [2.504, 10.096, 7.032], [2.319, 4.42, 5.776], [2.261, 8.677, 6.229], [0.765, 8.012, 6.169], [6.888, 7.308, 10.105], [1.303, 0.606, 6.659], [10.314, 9.224, 5.558], [8.704, 7.595, 12.485], [5.412, 8.695, 6.452], [7.575, 3.194, 5.7], [3.584, 5.804, 11.908], [5.738, 7.947, 11.087], [5.313, 2.401, 12.774], [5.2, 3.709, 13.71], [8.991, 1.08, 10.898], [10.079, 4.196, 10.007], [4.936, 7.294, 7.195], [4.68, 2.022, 11.295], [0.566, 3.152, 10.728], [6.409, 2.52, 8.002], [6.594, 1.3, 9.063], [6.242, 6.45, 7.642], [1.895, 3.017, 9.812], [8.523, 5.543, 8.622], [9.624, 8.531, 11.551], [10.264, 0.127, 6.443], [8.122, 1.263, 9.573], [0.632, 3.704, 12.219], [2.939, 9.25, 12.895], [6.65, 4.171, 14.314], [4.802, 6.689, 11.393], [9.132, 2.937, 6.106], [0.816, 5.0, 6.03], [6.099, 10.469, 8.253], [2.358, 8.152, 10.544], [6.217, 2.586, 6.377], [9.75, 4.507, 8.495], [2.471, 6.676, 12.712], [9.269, 3.171, 7.71], [0.504, 5.069, 7.628], [4.152, 6.164, 6.318], [0.719, 6.55, 5.466], [4.784, 9.104, 10.402], [3.755, 4.588, 6.549], [4.453, 3.335, 10.375], [2.544, 9.824, 8.624], [3.454, 4.271, 8.113], [0.539, 8.579, 12.328], [7.463, 6.754, 8.635], [3.381, 1.145, 11.526], [8.458, 1.743, 12.317], [3.888, 0.28, 6.629], [4.923, 3.544, 6.05], [3.432, 8.762, 9.52], [9.679, 10.195, 7.906], [6.33, 9.452, 15.165], [2.974, 2.907, 21.36], [0.249, 2.899, 21.555], [4.379, 8.149, 21.85], [3.007, 1.15, 23.311], [8.258, 1.151, 23.312], [2.926, 2.356, 15.739], [9.304, 2.839, 17.6], [0.242, 6.396, 21.559], [8.252, 4.65, 23.326], [1.611, 9.107, 18.114], [7.046, 1.45, 19.178], [9.373, 4.616, 19.64], [1.861, 1.02, 19.377], [9.626, 4.646, 21.851], [3.003, 4.648, 23.321], [0.568, 1.144, 23.37], [9.876, 6.317, 17.647], [2.966, 6.393, 21.363], [4.65, 6.36, 17.321], [8.216, 6.394, 21.365], [5.132, 6.24, 19.238], [8.225, 2.91, 21.365], [0.249, 9.894, 21.552], [6.862, 9.778, 17.728], [4.284, 8.088, 19.729], [1.716, 2.898, 22.943], [8.255, 8.147, 23.316], [1.277, 3.305, 18.41], [5.814, 8.153, 23.38], [10.521, 4.443, 17.11], [7.993, 10.465, 15.976], [1.521, 3.862, 15.883], [6.744, 1.522, 16.303], [4.379, 4.65, 21.85], [6.967, 2.902, 22.947], [5.495, 9.898, 21.559], [4.47, 3.639, 15.184], [9.565, 1.082, 19.753], [6.44, 6.857, 15.348], [9.446, 10.362, 17.516], [6.761, 7.271, 18.421], [4.024, 2.436, 17.518], [0.564, 8.147, 23.375], [3.052, 2.784, 19.249], [5.818, 1.15, 23.373], [9.63, 8.145, 21.848], [5.812, 4.65, 23.379], [8.22, 10.167, 19.243], [4.384, 1.152, 21.847], [3.003, 8.147, 23.318], [6.962, 6.399, 22.951], [5.5, 2.902, 21.558], [7.838, 3.329, 19.14], [5.492, 6.402, 21.564], [3.073, 9.793, 19.248], [2.973, 9.897, 21.362], [8.424, 6.431, 19.18], [7.636, 8.043, 14.109], [8.452, 10.003, 13.926], [1.715, 9.894, 22.943], [4.242, 9.861, 17.574], [8.225, 9.897, 21.363], [0.359, 1.388, 18.141], [0.561, 4.646, 23.377], [9.636, 1.146, 21.845], [6.965, 9.899, 22.945], [9.571, 4.288, 15.354], [8.6, 8.406, 15.888], [1.711, 6.394, 22.947], [9.164, 8.284, 19.597], [5.616, 8.24, 16.752], [4.021, 8.349, 15.461], [4.286, 4.773, 12.919], [2.33, 2.545, 13.857], [2.467, 9.558, 16.175], [3.504, 0.474, 14.808], [6.803, 5.006, 19.632], [4.635, 9.448, 13.981], [4.313, 1.084, 19.715], [10.327, 8.318, 17.05], [0.956, 8.564, 15.586], [1.533, 1.025, 16.535], [8.996, 1.615, 14.973], [5.521, 1.014, 17.878], [0.272, 1.024, 13.36], [2.244, 0.741, 13.04], [0.478, 3.265, 14.073], [5.687, 5.128, 16.08], [7.889, 3.184, 15.681], [4.105, 4.542, 19.674], [7.028, 4.168, 17.241]]}, "run_times": ["melt and quench of 2 cells with the learned potential PET-MAD, 64 runs (164 atoms): 3,988 to 5,623 s each on 4 vCPUs (AMD EPYC).", "r²SCAN relaxation, 127 runs (164 atoms): 100 to 1,087 s each on 16 vCPUs (AMD EPYC, Intel Xeon).", "HSE06 single point, 4 runs (164 atoms): 388 to 533 s each on 16 vCPUs (AMD EPYC)."]}